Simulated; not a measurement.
{"formula": "BaMg5As4", "space_group": "P-3m1", "property": "point defect", "of": {"defect": "interstitial Mg"}, "method": {"name": "DD-RSH-CAM supercell at one k-point, with the atoms held where r²SCAN left them after a search in PBEsol, and corrected for its size", "program": "VASP 6.6.1, with our DFT code for the band gap and the permittivities, and pydefect 0.10.1 for the correction"}, "notes": ["Charges from +2 to 0 were calculated, in a supercell of 70 atoms whose images lie 11.6 Å apart. There, at one mean-value k-point, away from Γ, VASP relaxed six defect structures with PBEsol, and then, with r²SCAN, the best at each charge that the defect held. A relaxation stops, often at its first step in the second functional, once it is predicted to gain under 4 meV more in the first or 8 meV in the second, and that gain is counted. One that runs out of steps may have up to 50 meV left. The size correction (after Kumagai and Oba) uses a static permittivity of 19.5 to 19.7 by axis.", "Only its likeliest places were calculated, so a lower one may have been missed. Only the nearest neighbours are listed, so longer bonds may be left out.", "A shallow level's depth isn't the hybrid's own, since the model takes its mass and permittivity from the study in r²SCAN.", "The remaining notes are on the crystal's structure and ground state.", "The gap in r²SCAN is typically 20 to 30% too narrow, by our tests."], "caution": "Some of these results are doubtful; see the notes after them.", "values": {"host_band_gap_eV": 1.48, "stable_charges": [2, 1, 0], "further_charges_may_be_stable": true, "transition_levels": [{"charges": "+2/+1", "above_valence_band_eV": 1.42, "below_conduction_band_eV": 0.06, "kind": "shallow donor"}, {"charges": "+1/0", "above_valence_band_eV": 1.47, "below_conduction_band_eV": 0.02, "kind": "shallow donor"}]}, "structure": {"cell": {"a": 4.373, "c": 14.499}, "sites": [["Ba", "1a", 0, 0, 0], ["Mg", "1b", 0, 0, 0.5], ["Mg", "2d", "1/3", "2/3", 0.2051], ["Mg", "2d", "1/3", "2/3", 0.6627], ["As", "2d", "1/3", "2/3", 0.3931], ["As", "2d", "1/3", "2/3", 0.8507]], "relaxed_in": "r²SCAN", "starting_structure": "a calculated one, made by putting other elements into a structure from the Materials Project or the Crystallography Open Database and relaxing it with the learned potential PET-OMat"}, "ground_state": {"method": "r²SCAN", "program": "our DFT code", "energy_above_hull_meV_per_atom": 27, "magnetic_order": "none"}, "notes_on_the_results": {"notes": ["VASP then ran DD-RSH-CAM on two of the defect's structures and on the perfect cell, with the atoms held. Those are the states that were stable in r²SCAN or might become so, and the hybrid hasn't tested any other charge. The valence-band top is the perfect cell's highest level, moved by r²SCAN's step from its k-point to the true top, and the gap of 1.5 eV is DD-RSH-CAM's by our DFT code. DD-RSH-CAM's share of exact exchange falls from 100% at short range to 12% at long range, which is the inverse of the crystal's electronic permittivity, and is half way between at 0.4 Å.", "As the Fermi level rises through the gap, the defect's charge goes from +2 to +1, then 0. (+2/+1) is shallow: no deeper state of its electron was found, and a hydrogen-like model with a calculated band mass of 0.44 free-electron masses binds it by roughly 0.063 eV. (+1/0) is shallow: no deeper state of its electron was found, and a hydrogen-like model with a calculated band mass of 0.44 free-electron masses binds it by roughly 0.016 eV. No negative state was found to be stable in the gap.", "Counting from the valence-band top, the study from r²SCAN's energies, in HSE06's gap of 1.4 eV, has (+2/+1) shallow, about 0.063 eV from the conduction-band bottom by a hydrogen-like model; (+1/0) shallow, about 0.016 eV from the conduction-band bottom by a hydrogen-like model.", "At a charge of +2, it has 7 Mg at 2.87 to 3.45 Å, 6 As at 2.89 to 3.03 Å and 1 Ba at 3.92 Å.", "In DD-RSH-CAM some of the charge is in a band at a charge of +1, so that state is left out.", "No run was made at a negative charge, since the search stops where PBEsol shows no level of the defect's own for more electrons, so such a state isn't ruled out.", "These further numbers aren't settled. A state at a charge of +1 isn't counted, since some of the charge is in a band. If it is counted, then by DD-RSH-CAM's own states, at +2 and +1, (+2/+1) lies 0.27 eV below the conduction-band bottom. The energy of so spread an electron depends on the cell. At its one k-point, the perfect crystal's lowest empty level lies 0.21 eV above the conduction-band bottom, and the electron gains up to 0.18 eV by exchange with itself."], "on_the_method": {"known_error": "This sort of defect wasn't checked systematically, but donors' levels deeper than 0.1 eV were 0.4 eV from measured ones on average, and anion vacancies' 0.2 eV."}}, "run_times": {"this_property": ["Our DFT code, r²SCAN DFPT permittivity and Born charges with their ground state (10 atoms, 72 k-points, 300-point k-mesh for the density and further k-points of its own for the field's response): 36 s on 16 vCPUs (AMD EPYC).", "Our DFT code, RPA@r²SCAN dielectric matrix at one q-point with its ground state (10 atoms, 4 k-points, 1,002 empty bands, 150 eV screening cutoff): 27 s on 16 vCPUs (AMD EPYC).", "Our DFT code, DD-RSH-CAM single point (10 atoms, 72 k-points): 38 s on 16 vCPUs (Intel Xeon).", "Our DFT code, DD-RSH-CAM's screened stand-in single point with band energies (10 atoms, 72 k-points, bands at 1 k-point): 56 s on 16 vCPUs (AMD EPYC).", "Our DFT code, r²SCAN single point (10 atoms, 54 k-points): 6 s on 4 vCPUs (AMD EPYC).", "Our DFT code, HSE06 single point with band energies (10 atoms, 72 k-points, bands at 1 k-point): 47 s on 16 vCPUs (AMD EPYC).", "Our DFT code, r²SCAN single point with band energies (10 atoms, 98 k-points, bands at 4 k-points): 7 s on 4 vCPUs (AMD EPYC).", "Our DFT code, r²SCAN DFPT Γ-point phonons, permittivity and Born charges with their ground state (10 atoms, 72 k-points, 300-point k-mesh for the density and further k-points of its own for the field's response): 47 s on 16 vCPUs (AMD EPYC).", "pydefect, finite-size charge corrections, 7 runs: 2 to 3 s each on 4 vCPUs, summing to 15 s.", "Its runs, timed or not, include those on the perfect crystal, and the semilocal search for the defect's structures."]}}